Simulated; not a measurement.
{"formula": "Y2ZnO4", "space_group": "C2/m", "property": "point defect", "of": {"defect": "O vacancy", "site": ["O", "4i", 0.0809, 0, 0.6544]}, "method": {"name": "HSE06 supercell at one k-point, with the atoms held where r²SCAN left them after a search in PBEsol, and corrected for its size", "program": "VASP 6.6.1, with our DFT code for the band gap and the permittivities, and pydefect 0.10.1 for the correction", "known_error": "Seven anion vacancies' levels were 0.5 eV from measured ones on average."}, "notes": ["The remaining notes are on the crystal's structure and ground state.", "The gap in r²SCAN is typically 20 to 30% too narrow, by our tests."], "caution": "Some of these results are doubtful; see the notes after them.", "values": {"host_band_gap_eV": 4.63, "stable_charges": [2, 1, 0], "further_charges_may_be_stable": true, "transition_levels": [{"charges": "+2/+1", "above_valence_band_eV": 3.67, "below_conduction_band_eV": 0.96}, {"charges": "+1/0", "above_valence_band_eV": 4.25, "below_conduction_band_eV": 0.38}]}, "structure": {"cell": {"a": 13.357, "b": 3.541, "c": 9.724, "beta": 121.08}, "sites": [["Y", "4i", 0.1132, 0, 0.4517], ["Y", "4i", 0.3433, 0, 0.1874], ["Zn", "4i", 0.349, 0, 0.7898], ["O", "4i", 0.0809, 0, 0.6544], ["O", "4i", 0.2548, 0, 0.3677], ["O", "4i", 0.298, 0, 0.9326], ["O", "4i", 0.4546, 0, 0.7211]], "relaxed_in": "r²SCAN", "starting_structure": "a guess, made by putting other elements into another crystal's structure, and relaxing or resizing it with learned potentials"}, "ground_state": {"method": "r²SCAN", "program": "our DFT code", "energy_above_hull_meV_per_atom": 63, "magnetic_order": "none"}, "notes_on_the_results": {"notes": ["Charges from +2 to 0 were calculated, in a supercell of 70 atoms whose images lie 9.7 Å apart. There, at one mean-value k-point, away from Γ, VASP relaxed eight defect structures with PBEsol, and then, with r²SCAN, the best at each charge that the defect held. A relaxation stops, often at its first step in the second functional, once it is predicted to gain under 4 meV more in the first or 8 meV in the second, and that gain is counted. One that runs out of steps may have up to 50 meV left. The size correction (after Kumagai and Oba) uses a static permittivity of 11 to 25 by axis. Of three sites it is on the one that is lowest at a charge of +2, by 0.70 and 1.28 eV in PBEsol. Its other charges were started only there, and on another site its levels may differ. Of the four sites that O has, only three were calculated.", "VASP then ran HSE06 on three of the defect's structures and on the perfect cell, with the atoms held. Those are the states that were stable in r²SCAN or might become so, and the hybrid hasn't tested any other charge. The valence-band top is the perfect cell's highest level, moved by r²SCAN's step from its k-point to the true top, and the gap of 4.6 eV is HSE06's by our DFT code.", "As the Fermi level rises through the gap, the defect's charge goes from +2 to +1, then 0. (+2/+1) lies 3.67 eV above the valence-band top and 0.96 eV below the conduction-band bottom. (+1/0) lies 4.25 eV above the valence-band top and 0.38 eV below the conduction-band bottom. No negative state was found to be stable in the gap.", "Counting from the valence-band top, the study from r²SCAN's energies, in the same gap, has (+2/+1) at 3.59 eV; (+1/0) at 4.16 eV.", "At a charge of +2, its 4 nearest Y (at first 2.23 Å away) move about 0.2 Å outwards, and its nearest O (at first 2.64 Å away) moves about 0.25 Å inwards. At a charge of +1, with one unpaired electron and 78% of the atoms' spin on four Y, its 4 nearest Y (at first 2.23 Å away) move about 0.1 Å outwards, and its nearest O (at first 2.64 Å away) moves about 0.1 Å inwards. At a charge of 0, its 4 nearest Y (at first 2.23 Å away) move about 0.05 Å outwards, and its nearest O (at first 2.64 Å away) moves about 0.05 Å inwards.", "No run was made at a negative charge, since the search stops where PBEsol shows no level of the defect's own for more electrons, so such a state isn't ruled out.", "HSE06 often makes so wide a gap too narrow, by a few tenths of an eV or, in the widest, by over 2 eV, so levels may lie further from one edge or both than is given, and one just inside the true gap may be missed."]}, "run_times": {"this_property": ["Our DFT code, r²SCAN single point (14 atoms, 54 k-points): 9 s on 4 vCPUs (Intel Xeon).", "Our DFT code, HSE06 single point with band energies (14 atoms, 36 k-points, bands at 2 k-points): 43 s on 16 vCPUs (Intel Xeon).", "Our DFT code, r²SCAN single point with band energies (14 atoms, 108 k-points, bands at 4 k-points): 16 s on 4 vCPUs (Intel Xeon).", "Our DFT code, r²SCAN DFPT Γ-point phonons, permittivity and Born charges with their ground state (14 atoms, 54 k-points, further k-points of its own for the field's response): 34 s on 16 vCPUs (AMD EPYC).", "pydefect, finite-size charge corrections, 10 runs: 2 s each on 4 vCPUs, summing to 20 s.", "Its runs, timed or not, include those on the perfect crystal, and the semilocal search for the defect's structures."]}}